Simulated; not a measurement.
{"formula": "ZnAl2Cl8", "space_group": "C2/m", "property": "band gap", "method": {"name": "HSE06, without phonons or spin–orbit coupling, but for the values that name the coupling", "program": "dft"}, "caution": "The crystal's structure or ground state is in some doubt; see the notes after the results.", "structure": {"cell": {"a": 12.563, "b": 7.513, "c": 5.877, "beta": 92.57}, "sites": [["Zn", "2a", 0, 0, 0], ["Al", "4i", 0.1762, 0, 0.6272], ["Cl", "4i", 0.1674, 0, 0.2596], ["Cl", "4i", 0.3376, 0, 0.7325], ["Cl", "8j", 0.0858, 0.22, 0.7651]], "relaxed_in": "r²SCAN+rVV10", "starting_structure": "a calculated one from the Alexandria database"}, "values": {"band_gap_eV": 5.82, "gap_type": "direct", "valence_top_at": "Γ", "conduction_bottom_at": "Γ", "least_direct_gap_eV": 5.82, "band_gap_with_spin_orbit_eV": 5.82}, "ground_state": {"method": "r²SCAN+rVV10", "program": "dft", "energy_above_hull_meV_per_atom": 39, "band_gap_eV": 4.91, "magnetic_order": "none"}, "notes_on_the_results": {"notes": ["Spin–orbit coupling doesn't change the gap in r²SCAN on this structure, and so is taken not to change HSE06's.", "The remaining notes are on the crystal's structure and ground state.", "The crystal's relaxation moved far from the starting structure.", "Another structure of this formula, one built by analogy with a form of MgAl₂Cl₈, in space group C2/c, lies 6 meV per atom below the crystal."], "on_the_method": {"known_error": "In our tests on ten ionic halides to which it gave 4 to 6 eV, HSE06 was 1.1 to 2.6 eV narrower than the measured band gap."}}, "run_times": {"this_property": ["HSE06 single point with band energies (11 atoms, 36 k-points, bands at 4 k-points): 11 s on 16 vCPUs (AMD EPYC).", "r²SCAN single point, 2 runs (11 atoms): 8 s (30 k-points) and 30 s (150 k-points) on 4 vCPUs (Intel Xeon).", "r²SCAN single point with band energies (11 atoms, 30 k-points, bands at 77 k-points): 5 s on 16 vCPUs (AMD EPYC).", "r²SCAN single point with band energies (11 atoms, 30 k-points, bands at 5 k-points): 12 s on 4 vCPUs (Intel Xeon).", "r²SCAN+SOC single point with band energies (11 atoms, 30 k-points, with a search for the band edges over many further k-points): 9 s on 16 vCPUs (AMD EPYC).", "Together these used 10 vCPU-minutes.", "Of these, the runs added for a study of the band edges with spin–orbit coupling (methods run: r²SCAN, r²SCAN+SOC) used 7.1 vCPU-minutes.", "A calculation may also rest on runs that weren't added for it."]}}